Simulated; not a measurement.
{"formula": "GdMgZn2", "space_group": "Fm-3m", "property": "orbital make-up of the electronic states", "method": {"name": "r²SCAN, with Löwdin's projections of the states", "program": "our DFT code", "known_error": "In our tests on 61 crystals, our DFT code and VASP agreed within 0.05 eV on a centre and 1 point on a share nine times in ten, but another choice of orbitals often changes a share by 10 to 60% of itself, and typically moves a centre by 0.1 eV, or by 0.3 for an early metal's d and 0.7 for a metal's p."}, "notes": ["Our DFT code projects the states on free atoms' orbitals, made orthogonal by Löwdin's method, and our own script averages over energy, so counts and shares are approximate.", "A shell's centre is the mean energy of the middle 80% of its filled states, over all its element's atoms, and its marks are the means around their 10% and 90% points. Its count includes its share of the bonds, so a formally empty shell has one too.", "In our tests against measurement (in arXiv:1505.05245 and arXiv:2007.11150), r²SCAN put the d states of Zn and Cd 1.6 to 3.2 eV too high.", "r²SCAN puts Gd's filled 4f states about 3 eV too high, and its empty ones too low.", "Energies are from the Fermi level, and states are counted down to −12 eV, or −17 for Gd 5d and Zn 3d. A shell may have gaps between its marks, so its centre is a mean and needn't be a level. Weight in a distant band can pull a mark far out, and the centre too.", "Densities of states are of both spins, and are converged to about 5%, except beside narrow peaks and in dips. Those at the Fermi level are averaged over about 0.1 eV, so beside a steep edge they take in its tail.", "The d shell of Gd is wide enough to take in part of the neighbours' states, so its weight in the filled states and at the Fermi level can be too high.", "These states are calculated without spin–orbit coupling, which would split Gd 4f.", "The remaining notes are on the crystal's structure and ground state.", "r²SCAN can choose the wrong magnetic order in a metal."], "caution": "Some of these results are doubtful; see the notes after them.", "values": {"filled_shells": {"Gd 5d": {"electrons_per_atom": 3.4, "centre_eV": -2.1, "lower_mark_eV": -5.1, "upper_mark_eV": -0.6}, "Gd 4f": {"electrons_per_atom": 7.0, "centre_eV": -5.45, "lower_mark_eV": -5.5, "upper_mark_eV": -5.4}, "Zn 3d": {"electrons_per_atom": 9.9, "centre_eV": -7.49, "lower_mark_eV": -7.6, "upper_mark_eV": -7.3}}, "states_at_the_fermi_level_per_eV_per_atom": 0.33, "mean_states_per_eV_per_atom_in_ranges_from_the_fermi_level": {"−1.5 to 0 eV": 0.5, "−0.3 to 0 eV": 0.31, "0 to 0.3 eV": 0.37, "0 to 1.5 eV": 0.51}, "shares_at_the_fermi_level_percent": {"Gd 5d": 49, "Gd 4f": 3, "Zn 3d": 1, "the rest": 47}, "states_at_the_fermi_level_per_eV_per_atom_of_its_element": {"Gd 5d": 0.63, "Gd 4f": 0.041, "Zn 3d": 0.007}}, "structure": {"cell": {"a": 6.826}, "sites": [["Gd", "4a", 0, 0, 0], ["Mg", "4b", 0.5, 0.5, 0.5], ["Zn", "8c", 0.25, 0.25, 0.25]], "relaxed_in": "r²SCAN", "starting_structure": "a calculated one from the Materials Project"}, "ground_state": {"method": "r²SCAN", "program": "our DFT code", "energy_above_hull_meV_per_atom": 0, "magnetic_order": "antiferromagnetic"}, "notes_on_the_results": {"notes": ["Within 1.5 eV of the Fermi level the density of states, per eV and atom and averaged over about 0.1 eV, is highest (1.82) at the upper end of that range. Within 1.5 eV of the Fermi level it is lowest (0.20) at +0.65 eV.", "The rest of the states lies in shells that aren't named, such as most elements' outer s, or in no orbital, as between the atoms. At the Fermi level it is so large that the named shells are a poor description. Most metals' empty p shells aren't projected on, so their neighbours' counts and shares take in part of that weight.", "The remaining notes are on the crystal's structure and ground state.", "In its magnetic order, a distortion strains the crystal by up to 0.3% and shifts atoms by up to 0.01 Å, which is averaged out in the structure that is given."]}, "run_times": {"this_property": ["Our DFT code, r²SCAN single point with density of states (8 atoms, 9×9×9 k-mesh, 16×16×16 k-mesh for the density of states, spin-polarised): 46 s on 16 vCPUs (Intel Xeon)."]}}